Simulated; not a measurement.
{"formula": "EuY3(PO4)4", "space_group": "Cm", "property": "Mössbauer parameters", "of": {"nucleus": "151Eu"}, "method": {"name": "r²SCAN", "program": "dft", "known_error": "In our tests its isomer shifts missed 26 measured ones by 1.3 mm/s on average, of a range of 14."}, "notes": ["The parameters are for atoms at rest. Velocities are for the γ ray of 21.54 keV. The coupling is eQVzz, for the ground level's tabulated quadrupole moment Q of +903 mb (Stone, IAEA, INDC(NDS)-0833, 2021).", "The isomer shift is against EuF₃, from the density at the nucleus by a straight line that is fitted to the measured shifts of 26 sites. It spreads the shifts of Eu(II) about half as widely again as they are measured. For Eu(III) it has held only in oxides and a fluoride. Beside Cl and Br, r²SCAN left that ion partly divalent, and its shift 4 mm/s too low. We haven't compared this nucleus's calculated couplings with measured ones.", "Spin–orbit coupling is left out, which can move the gradients at and beside Eu. In our tests it moved some heavy elements' by next to nothing, and Bi's in Bi₂Se₃ by over half.", "The gradients are those of the magnetic state, whose order, uneven filling of the orbitals or slight distortion can give a site a gradient or an asymmetry that the structure's symmetry forbids.", "The line was fitted to shifts from −13.6 to +0.8 mm/s, so one outside that range may be further off.", "The remaining notes are on the crystal's structure and ground state.", "r²SCAN puts Eu's filled 4f levels too high, which narrows the gap of a compound of divalent Eu or closes it, and its volume can be 5% too small. It also binds trivalent Eu too weakly, by about 0.6 eV for each Eu atom beyond its usual error, in our test against measurement.", "Beside the open 4f shell of trivalent Ce, Eu or Yb, the gap in r²SCAN usually opens at the 4f levels, and was 4 to 8 times too narrow in our tests on five oxides.", "r²SCAN can choose the wrong magnetic order, or give one to a crystal that really has none."], "caution": "The crystal's structure or ground state is in some doubt; see the notes after the results.", "structure": {"cell": {"a": 9.204, "b": 6.937, "c": 9.204, "beta": 97.84}, "sites": [["Eu", "2a", 0, 0, -0.0009], ["Y", "2a", 0.1255, 0, 0.6238], ["Y", "2a", 0.5004, 0, 0.4996], ["Y", "2a", 0.6256, 0, 0.1256], ["P", "2a", 0.2522, 0, 0.2511], ["P", "2a", 0.3767, 0, 0.8728], ["P", "2a", 0.7485, 0, 0.748], ["P", "2a", 0.8743, 0, 0.3765], ["O", "2a", 0.2104, 0, 0.8792], ["O", "2a", 0.2441, 0, 0.4174], ["O", "2a", 0.3842, 0, 0.7066], ["O", "2a", 0.4187, 0, 0.2434], ["O", "2a", 0.708, 0, 0.384], ["O", "2a", 0.7399, 0, 0.9142], ["O", "2a", 0.8809, 0, 0.2101], ["O", "2a", 0.9146, 0, 0.7391], ["O", "4b", 0.1694, 0.3256, 0.6689], ["O", "4b", 0.1739, 0.1751, 0.1727], ["O", "4b", 0.4559, 0.1726, 0.9536], ["O", "4b", 0.4545, 0.3261, 0.4552]], "relaxed_in": "r²SCAN", "starting_structure": "a guess, made by putting other elements into another crystal's structure, and relaxing or resizing it with learned potentials"}, "values": {"sites": {"Eu": {"isomer_shift_mm_per_s": 2.0, "quadrupole_coupling_mm_per_s": null}}}, "ground_state": {"method": "r²SCAN", "program": "dft", "energy_above_hull_meV_per_atom": 3, "magnetic_order": "antiferromagnetic"}, "notes_on_the_results": {"notes": ["At Eu the calculation gives a quadrupole coupling eQVzz of +4.08 mm/s, from Vzz = +3.25 at 66° to its shortest bond (to O) and η = 0.46, with Vzz in 10²¹ V/m².", "No quadrupole coupling is given as a value, since the f shell isn't half full, and this calculation can't be relied on for which of its orbitals are filled.", "No hyperfine field is given, since in our tests at Eu and Gd its contact part was 3 to 8 times the whole measured field.", "The remaining notes are on the crystal's structure and ground state.", "Its Eu has a moment of about 6 μB, which marks it as trivalent, or nearly so. The real trivalent ion has no moment in its ground state, since its orbital moment, which is left out here, cancels its spin. r²SCAN also puts its one empty majority-spin 4f level at or just above the Fermi level, which closes any real gap or makes it far too narrow.", "In its magnetic order, a distortion shifts atoms by up to 0.02 Å, which is averaged out in the structure that is given."]}, "run_times": {"this_property": ["r²SCAN single point with electric field gradients (48 atoms, 64 k-points, spin-polarised): 8.8 min on 16 vCPUs (AMD EPYC)."]}}